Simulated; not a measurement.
{"conductor": "Ti (hcp)", "boundary": "(10-14)[1-210] symmetric tilt boundary", "disorientation_deg": 49, "series": ["The resistance of grain boundaries in Ti (hcp): symmetric tilt about [1-210]", "The resistance of grain boundaries in Ti (hcp): twins by 180° about the boundary's normal", "The resistance of the (10-14)[1-210] symmetric tilt boundary in hcp conductors"], "method": "Landauer transmission at zero bias between two semi-infinite perfect crystals, from plane-wave PAW DFT in our DFT code, in r²SCAN, PBEsol and LDA, all on one structure. The junction's potential comes from a slab of 103 atoms, with about 15 Å or more of each crystal, k-points that span 38 Å or more, a Gaussian smearing of 0.1 eV and no search for lower electronic states. Each crystal's potential comes from a bulk run of its own. The plane waves fade out smoothly around 360 eV in r²SCAN, 330 eV in PBEsol and 360 eV in LDA. The conductance per area, G, is averaged over the electrons' energies at 300 K, with the atoms at rest, and is summed over 476 inequivalent k-points in r²SCAN, which the program refined. With G₁ and G₂ the perfect crystals' ballistic conductances, the specific resistance is 1/G − (1/G₁ + 1/G₂)/2, a formula that takes the arriving electrons' directions to be randomised. G is both spins' sum, as if they mixed freely in the crystals. 1 fΩ m² is 10⁻¹⁵ Ω m². In r²SCAN, PBEsol and LDA we left out the program's second self-consistent run, at 300 K and on refined k-points.", "structure_found_by": "The clean boundary is flat, ordered and at 0 K. 1,682 trials on interatomic potentials, ranked by the learned potential PET-MAD, proposed its forms. r²SCAN relaxed the best in a periodic bicrystal, whose boundaries are about 13 Å apart, and this is the lowest that ended soundly, or the simplest that ties with it. It was then set between two perfect crystals at r²SCAN's lattice, which were held at the offset of that bicrystal's grains, and r²SCAN relaxed the 25 Å between them again, in a slab with about 7 Å or more of each.", "tests": "On 15 ordered grain boundaries in 11 conductors, 25 Å of each crystal in the slab changed the resistance by at most 0.5%. Relaxing a region about 10 Å thicker around each of those boundaries changed its resistance by at most 2%. As a second code, SIESTA with TBtrans repeated 200 of our smaller ordered boundaries in PBEsol, on the same structures and by the same formula. Of those, 95 had a guest, and 183 were drawn at random. It gave no result on 2 more. Our DFT code's whole resistance differed from SIESTA's by a median 1.3%, and by at most 20%.", "lab_check": "This method missed its lab check. As a share of what measured polycrystals show for each boundary crossed, which is itself uncertain by up to twofold, the median resistance of clean coincidence boundaries was about 90% in Al, 20% in Cu and 20% in Ni. Against less certain measurements it was about 50% in Au and 80% in Mo. Aluminium's coherent twin resisted 9 times as much as in its one measurement, in each of two programs. Earlier studies by this method missed too, as real boundaries in bulk metals resisted more than the calculated ones.", "doubts": ["Some of these results are doubtful; see the notes after them."], "results": {"r²SCAN": {"specific_resistance_fOhm_m2": 2.33, "conductance_per_fOhm_m2": 0.2626, "perfect_crystal's_ballistic_conductance_per_fOhm_m2": 0.676, "percent_of_channels_reflected": 61.1, "specific_resistance_by_spin_fOhm_m2": {"up": 4.82, "down": 4.51}, "largest_moment_inside_each_crystal_muB": [-0.14, -0.08], "program's_estimate_of_the_k_sum's_error_in_the_conductance_percent": 0.7}, "PBEsol": {"specific_resistance_fOhm_m2": 2.24, "conductance_per_fOhm_m2": 0.2732, "perfect_crystal's_ballistic_conductance_per_fOhm_m2": 0.702, "percent_of_channels_reflected": 61.1, "specific_resistance_by_spin_fOhm_m2": {"up": 4.47, "down": 4.47}, "program's_estimate_of_the_k_sum's_error_in_the_conductance_percent": 0.7}, "LDA": {"specific_resistance_fOhm_m2": 2.25, "conductance_per_fOhm_m2": 0.2734, "perfect_crystal's_ballistic_conductance_per_fOhm_m2": 0.708, "percent_of_channels_reflected": 61.4, "specific_resistance_by_spin_fOhm_m2": {"up": 4.49, "down": 4.49}, "program's_estimate_of_the_k_sum's_error_in_the_conductance_percent": 0.8}}, "range_across_methods_as_percent_of_their_mean": 4.0, "resistivity_that_one_such_boundary_across_a_line_every_10_nm_would_add_uOhm_cm": {"r²SCAN": 23.3, "PBEsol": 22.4, "LDA": 22.5}, "copper_calculated_likewise": {"boundary": "Σ5 (210)[001] symmetric tilt boundary", "specific_resistance_fOhm_m2": {"r²SCAN": 0.142, "PBEsol": 0.14, "LAK": 0.146}, "this_boundary's_over_that": {"r²SCAN": 16, "PBEsol": 16}}, "the_boundary": {"about": "In r²SCAN, for the clean boundary in the periodic bicrystal. A bond joins atoms within 3.52 Å. An atom is disturbed if its neighbours lie, as a root mean square, over a tenth of the shortest bond from their places in either grain. The grains are distorted even in their middles, so the bicrystal's two boundaries interact. ", "lattice_constants_A": [2.936, 2.936, 4.638], "energy_J_m2": 0.785, "excess_volume_A3_per_A2": 0.08, "repeat's_area_A2": 32.8, "the_boundary's_plane_is": "no mirror or glide plane", "disturbed_atoms_per_nm2": 30.5, "net_bonds_missing_per_nm2": 3.0, "shortest_distances_A": {"bicrystal": {"Ti–Ti": 2.53}, "bulk": {"Ti–Ti": 2.87}}}, "its_electrons": {"method": "r²SCAN", "percent_reflected_at_0.15_eV_below_the_Fermi_level_at_it_and_0.15_eV_above": [63, 61, 65], "least_and_most_moment_muB": {"Ti": [-0.14, 0.4]}}, "structure": {"repeat_in_the_plane_A": [[2.9357, 0.0, 0.0], [0.0, 11.1775, 0.0]], "lower_crystal": {"fills_the_heights_below_A": 0.298, "vectors_A": [[-2.9357, 0.0, 0.0], [0.0, -11.1775, 0.0], [1.4679, 2.3132, 1.055]], "atoms_A": [["Ti", 0.734, 10.829, 3.815], ["Ti", 2.202, 10.638, 6.277]]}, "atoms_between_A": [["Ti", 2.202, 3.886, 0.646], ["Ti", 0.734, 10.245, 1.007], ["Ti", 0.734, 6.197, 1.706], ["Ti", 2.202, 1.377, 2.056], ["Ti", 2.202, 8.508, 2.756], ["Ti", 0.734, 3.694, 3.102], ["Ti", 0.734, 10.817, 3.822], ["Ti", 2.202, 5.995, 4.171], ["Ti", 2.202, 1.959, 4.86], ["Ti", 0.734, 8.305, 5.225], ["Ti", 0.734, 4.269, 5.927], ["Ti", 2.202, 10.618, 6.282], ["Ti", 2.202, 6.573, 6.97], ["Ti", 0.734, 1.775, 7.314], ["Ti", 0.734, 8.868, 8.056], ["Ti", 2.202, 4.046, 8.419], ["Ti", 2.202, 0.023, 9.026], ["Ti", 0.734, 6.402, 9.467], ["Ti", 0.734, 2.376, 10.158], ["Ti", 2.202, 8.608, 10.5], ["Ti", 2.202, 4.729, 11.211], ["Ti", 0.734, 11.072, 11.445], ["Ti", 0.734, 6.825, 12.563], ["Ti", 0.734, 2.992, 12.844], ["Ti", 2.202, 9.246, 13.026], ["Ti", 2.202, 0.767, 13.865], ["Ti", 2.202, 4.918, 14.224], ["Ti", 0.734, 9.891, 15.172], ["Ti", 2.202, 7.39, 15.463], ["Ti", 0.734, 2.609, 15.504], ["Ti", 2.202, 0.429, 16.776], ["Ti", 0.734, 5.192, 16.818], ["Ti", 0.734, 9.094, 17.592], ["Ti", 2.202, 2.908, 17.973], ["Ti", 2.202, 6.88, 18.6], ["Ti", 0.734, 0.57, 19.134], ["Ti", 0.734, 4.616, 19.683], ["Ti", 2.202, 9.382, 20.029], ["Ti", 2.202, 2.319, 20.812], ["Ti", 0.734, 7.096, 21.108], ["Ti", 0.734, 11.132, 21.825], ["Ti", 2.202, 4.794, 22.176], ["Ti", 2.202, 8.82, 22.874], ["Ti", 0.734, 2.474, 23.253], ["Ti", 0.734, 6.514, 23.936], ["Ti", 2.202, 0.147, 24.28], ["Ti", 2.202, 4.21, 25.001]], "upper_crystal": {"fills_the_heights_above_A": 25.169, "vectors_A": [[2.9357, 0.0, 0.0], [0.0, 11.1775, 0.0], [-1.4679, -2.3132, 1.055]], "atoms_A": [["Ti", 2.202, 0.349, 16.553], ["Ti", 0.734, 0.54, 19.015]]}}, "notes_on_the_results": {"doubts": ["In PBEsol and LDA: the program warned of lost moment."]}, "run_times": ["r²SCAN relaxation between two leads, in our DFT code (73 atoms): 28 s on one H100.", "r²SCAN transmission in our DFT code (103 atoms): 180 s on one H100.", "PBEsol transmission in our DFT code (103 atoms): 159 s on one H100.", "LDA transmission in our DFT code (103 atoms): 100 s on one H100."]}